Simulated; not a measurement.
{"formula": "Mn2Pd3Pt", "space_group": "Cmmm", "property": "electric field gradients and quadrupole couplings", "method": {"name": "r²SCAN", "program": "our DFT code", "known_error": "These runs use our DFT code's usual PAW data, as the ground state did."}, "notes": ["The gradients are for atoms at rest. Vzz is the tensor's principal value of largest size. A coupling is the size of eQVzz/h, for the isotope's tabulated quadrupole moment Q (Stone, IAEA, INDC(NDS)-0833, 2021). A site's number counts its element's sites in the structure's order.", "Spin–orbit coupling is left out, which can move the gradients at and beside Pt. In our tests it moved some heavy elements' by next to nothing, and Bi's in Bi₂Se₃ by over half.", "We haven't compared a gradient at Pt with measurement, so the known error doesn't cover it.", "The gradients are those of the magnetic state, whose order, uneven filling of the orbitals or slight distortion can give a site a gradient or an asymmetry that the structure's symmetry forbids. Where it makes a site's atoms differ, the largest is given. An NQR line leaves out the hyperfine field of that order, which would split it.", "The remaining notes are on the crystal's structure and ground state.", "r²SCAN can give a metal moments that are too large, or that the real one lacks, and can choose the wrong order.", "r²SCAN's large moments on Mn made several metals' volumes over 5% too large in our tests."], "caution": "Some of these results are doubtful; see the notes after them.", "values": {"sites": {"Mn": {"Vzz_1e21_V_per_m2": -0.34, "asymmetry": 0.6, "isotope": "55Mn", "quadrupole_coupling_size_MHz": 2.7, "highest_NQR_line_MHz": 0.764}, "Pd1": {"Vzz_1e21_V_per_m2": -4.1, "asymmetry": 0.15, "isotope": "105Pd", "quadrupole_coupling_size_MHz": 65.5, "highest_NQR_line_MHz": 19.6}, "Pd2": {"Vzz_1e21_V_per_m2": 3.63, "asymmetry": 0.97, "isotope": "105Pd", "quadrupole_coupling_size_MHz": 57.9, "highest_NQR_line_MHz": 15.4}, "Pt": {"Vzz_1e21_V_per_m2": -3.84, "asymmetry": 0.41, "Vzz_axis": "along c"}}}, "structure": {"cell": {"a": 3.938, "b": 11.841, "c": 3.83}, "sites": [["Mn", "4i", 0, 0.3389, 0], ["Pd", "2c", 0.5, 0, 0.5], ["Pd", "4j", 0, 0.1695, 0.5], ["Pt", "2a", 0, 0, 0]], "relaxed_in": "r²SCAN", "starting_structure": "a calculated one from the Alexandria database"}, "ground_state": {"method": "r²SCAN", "program": "our DFT code", "energy_above_hull_meV_per_atom": 27, "magnetic_order": "antiferromagnetic"}, "notes_on_the_results": {"notes": ["At Pt, a coarser mesh of k-points changes the gradient by 6%.", "By Löwdin's projections in our DFT code, Pt's d orbitals hold 9.15 electrons, and dxy + dx²−y² − (dxz + dyz)/2 − dz² is +0.02, with z along the axis of Vzz. These counts move charge from anions to cations, so they compare only between sites with like neighbours, and to about 0.03 electron. A positive imbalance makes Vzz more positive, but uneven p orbitals, which aren't counted, often outweigh it.", "The gradient at Pd1, Pd2 and Pt is what is left of large parts that cancel. In our repeats of gradients over 0.3 × 10²¹ V/m² that passed our other checks, our DFT code's and VASP's sizes differed by over a quarter at 3 of 36 sites of Pd.", "At Mn, Pd1 and Pd2, a coarser mesh of k-points may change the gradient by up to a quarter, or by 0.04 × 10²¹ V/m² where it is small.", "Where the asymmetry is near 1, Vzz's sign and axis say little."]}, "run_times": {"this_property": ["Our DFT code, r²SCAN single point with electric field gradients (6 atoms, 4,500 k-points, spin-polarised): 2.4 min on 16 vCPUs (Intel Xeon).", "Our DFT code, r²SCAN single point with electric field gradients on a coarser k-mesh as a check (6 atoms, 2,112 k-points, spin-polarised): 2.1 min on 4 vCPUs (Intel Xeon).", "Our DFT code, r²SCAN single point (6 atoms, 972 k-points, spin-polarised): 3.2 min on 4 vCPUs (Intel Xeon).", "Together these used 59 vCPU-minutes."]}}